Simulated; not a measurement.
{"formula": "Sr4GeSe5", "space_group": "I4", "property": "Pockels effect", "method": {"name": "r²SCAN perturbation theory for χ⁽²⁾, the Raman tensors and the Born charges, and r²SCAN+rVV10 finite displacements for the vibrations at Γ, in a clamped cell at 0 K and at low optical frequency", "program": "The DFT code, with our own scripts for combining those by Veithen, Gonze and Ghosez's formula", "known_error": "The error of these figures isn't known, since our tests against measurement counted no such run."}, "notes": ["The remaining notes are on the crystal's structure and ground state.", "The gap in r²SCAN+rVV10 is typically 20 to 30% too narrow, by our tests."], "caution": "Some of these results are doubtful; see the notes after them.", "values": {"largest_r_pm_per_V": null, "largest_n3r_pm_per_V": null, "largest_n3r_over_the_permittivity_along_the_field_pm_per_V": null}, "structure": {"cell": {"a": 9.719, "c": 6.2}, "sites": [["Sr", "8c", 0.0997, 0.3, 0], ["Ge", "2a", 0, 0, 0.4629], ["Se", "2a", 0, 0, 0.056], ["Se", "8c", 0.0968, 0.2913, 0.4988]], "relaxed_in": "r²SCAN+rVV10", "starting_structure": "a calculated one from the Alexandria database"}, "ground_state": {"method": "r²SCAN+rVV10", "program": "dft", "energy_above_hull_meV_per_atom": 57, "magnetic_order": "none"}, "notes_on_the_results": {"notes": ["This run failed a check, so its figures are only in these notes, as calculated, and aren't given as values. A polar vibration, at 18 cm⁻¹, is too near zero to tell whether the crystal would distort, since for such a vibration a real frequency under 20 cm⁻¹ can't be told from an imaginary one. That vibration's kinetic energy is 63% Ge and 32% Se. The polar vibrations' springs are so weak, above all that of the one at 18 cm⁻¹, that an error of 0.06 eV/Å² in the force constants could change the result by more than a quarter.", "The electrons' response keeps r²SCAN's own gap, which is about 2.7 eV on its k-mesh, though a mesh can miss the band edges. The cell is clamped, as above its acoustic resonances, so the part that a piezoelectric strain adds is left out.", "r in pm/V, with its electrons' and its ions' parts in brackets, and x, y and z along a, b and c: r₅₁ = −50.5 (−0.87, −49.6), r₄₁ = +6.60 (0.00, +6.60), r₃₃ = −5.57 (−2.77, −2.80), r₁₃ = −1.35 (−0.80, −0.55), and symmetry gives the rest.", "The largest coefficient for any polarisation of the light and direction of the field is 51.0 pm/V, for light polarised at θ = 45° from z, at any φ, and a field at θ = 86° and at the light's φ plus 7°. The clamped permittivity along that field is 196.", "Of that coefficient, taken as positive, the electrons give +0.98 pm/V and the ions +50.0. The ions' largest part comes from the vibration at 18 cm⁻¹ (+49.6 pm/V, with its kinetic energy 63% on Ge and 32% on Se). With the force constants stiffer by an assumed error of 0.06 eV/Å², the largest r would be about 31.6 pm/V. With them as much softer, it could change far more.", "The electrons' refractive index n at low frequency is 2.438 for light polarised across c and 2.334 along it. A field E changes the refractive index n by −n³rE/2.", "The product n³r reaches 693 pm/V, for about the same light and field as r.", "The ratio of n³r to the clamped permittivity along the field reaches 10.2 pm/V, for light polarised at θ = 41° from z, at any φ, and a field at θ = 10° and at the light's φ plus 7°. There n is 2.377, the clamped permittivity is 16.6, and r is 12.6 pm/V, of which the electrons give +2.04 pm/V and the ions +10.5. The ions' largest parts come from the vibrations at 18 cm⁻¹ (+8.65 pm/V, with its kinetic energy 63% on Ge and 32% on Se) and 190 cm⁻¹ (+2.03 pm/V, with 57% on Ge and 40% on Se). With the force constants stiffer by an assumed error of 0.06 eV/Å², the r in the largest n³r over the permittivity would be about 9.16 pm/V. With them as much softer, it could change far more."]}, "run_times": {"this_property": ["r²SCAN DFPT Raman tensors and χ⁽²⁾ with their ground state (10 atoms, 4×4×4 k-mesh, 7×7×7 k-mesh for the density and further k-points of its own for the field's response): 5.7 min on 16 vCPUs (Intel Xeon).", "r²SCAN+rVV10 finite-difference Γ-point phonons with their ground state (10 atoms, 48 k-points): 72 s on 16 vCPUs (Intel Xeon).", "r²SCAN DFPT permittivity and Born charges with their ground state (10 atoms, 48 k-points, further k-points of its own for the field's response): 38 s on 16 vCPUs (AMD EPYC).", "Together these used 2.0 vCPU-hours."]}}